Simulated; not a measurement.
{"formula": "IrZn6", "space_group": "Fm-3m", "property": "orbital make-up of the electronic states", "method": {"name": "r²SCAN, with Löwdin's projections of the states", "program": "our DFT code", "known_error": "In our tests on 61 crystals, our DFT code and VASP agreed within 0.05 eV on a centre and 1 point on a share nine times in ten, but another choice of orbitals often changes a share by 10 to 60% of itself, and typically moves a centre by 0.1 eV, or by 0.3 for an early metal's d and 0.7 for a metal's p."}, "notes": ["Our DFT code projects the states on free atoms' orbitals, made orthogonal by Löwdin's method, and our own script averages over energy, so counts and shares are approximate.", "A shell's centre is the mean energy of the middle 80% of its filled states, over all its element's atoms, and its marks are the means around their 10% and 90% points. Its count includes its share of the bonds, so a formally empty shell has one too.", "In our tests against measurement (in arXiv:1505.05245 and arXiv:2007.11150), r²SCAN put the d states of Zn and Cd 1.6 to 3.2 eV too high.", "Energies are from the Fermi level, and states are counted down to −12 eV, or −17 for Zn 3d. A shell may have gaps between its marks, so its centre is a mean and needn't be a level. Weight in a distant band can pull a mark far out, and the centre too.", "Densities of states are of both spins, and are converged to about 5%, except beside narrow peaks and in dips. Those at the Fermi level are averaged over about 0.1 eV, so beside a steep edge they take in its tail.", "These states are calculated without spin–orbit coupling, which would split Ir 5d."], "caution": "Some of these results are doubtful; see the notes after them.", "structure": {"cell": {"a": 7.479}, "sites": [["Ir", "4a", 0, 0, 0], ["Zn", "24d", 0, 0.25, 0.25]], "relaxed_in": "r²SCAN", "starting_structure": "a calculated one from the Open Quantum Materials Database"}, "values": {"filled_shells": {"Ir 5d": {"electrons_per_atom": 8.6, "centre_eV": -3.51, "lower_mark_eV": -6.3, "upper_mark_eV": -1.7}, "Zn 3d": {"electrons_per_atom": 10.0, "centre_eV": -8.11, "lower_mark_eV": -8.8, "upper_mark_eV": -7.5}}, "states_at_the_fermi_level_per_eV_per_atom": 0.3, "mean_states_per_eV_per_atom_in_ranges_from_the_fermi_level": {"−1.5 to 0 eV": 0.25, "−0.3 to 0 eV": 0.29, "0 to 0.3 eV": 0.33, "0 to 1.5 eV": 0.33}, "shares_at_the_fermi_level_percent": {"Ir 5d": 23, "Zn 3d": 2, "the rest": 75}, "states_at_the_fermi_level_per_eV_per_atom_of_its_element": {"Ir 5d": 0.47, "Zn 3d": 0.007}}, "ground_state": {"method": "r²SCAN", "program": "our DFT code", "energy_above_hull_meV_per_atom": 49, "magnetic_order": "none"}, "notes_on_the_results": {"notes": ["Within 1.5 eV of the Fermi level the density of states, per eV and atom and averaged over about 0.1 eV, is highest (0.40) at −0.40 eV. Within 1.5 eV of the Fermi level it is lowest (0.12) at the lower end of that range.", "The rest of the states lies in shells that aren't named, such as most elements' outer s, or in no orbital, as between the atoms. At the Fermi level it is so large that the named shells are a poor description. Most metals' empty p shells aren't projected on, so their neighbours' counts and shares take in part of that weight.", "The remaining notes are on the crystal's structure and ground state.", "Another structure of this formula, one from Alexandria in space group Cmmm, lies 24 meV per atom below the crystal."]}, "run_times": {"this_property": ["Our DFT code, r²SCAN single point with density of states (7 atoms, 8×8×8 k-mesh, 15×15×15 k-mesh for the density of states): 32 s on 4 vCPUs (Intel Xeon)."]}}